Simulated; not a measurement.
{"formula": "Sr3GeI8", "space_group": "C222", "property": "Bader charges", "method": {"name": "r²SCAN+rVV10, with Bader's analysis of the density", "program": "our DFT code", "known_error": "In our tests on over 100 crystals, our DFT code's and VASP's mean charges of an element differed by 0.01 e in the median, and by about 0.3 e at most, in perchlorates, where our DFT code's match a calculation with all the electrons."}, "notes": ["Sites are numbered by element in the order of the structure's list, and are given only where an element's atoms differ by 0.05 e or more.", "A Bader charge is not an oxidation state: in a salt it's usually smaller, and in an alloy it also counts how the atoms share the space.", "Our own script averages the atoms' charges, and gives any maximum of the density on a bond between two like atoms of a non-metal or metalloid to those atoms.", "The values leave out spin–orbit coupling.", "The remaining notes are on the crystal's structure and ground state.", "The gap of a halide in r²SCAN+rVV10 is typically 25 to 35% too narrow, by our tests.", "With spin–orbit coupling a gap in r²SCAN+rVV10 is usually too narrow, so it needn't be nearer the real one than the gap without."], "values": {"mean_charges_e": {"Sr": 1.54, "Ge": 0.78, "I": -0.67}, "charges_of_unlike_sites_e": {"I1": -0.77, "I2": -0.64, "I3": -0.64}, "mean_basin_volumes_Å3": {"Sr": 20.3, "Ge": 19.8, "I": 55.2}}, "structure": {"cell": {"a": 9.111, "b": 12.849, "c": 9.162}, "sites": [["Sr", "2a", 0, 0, 0], ["Sr", "4k", 0.25, 0.25, 0.7467], ["Ge", "2d", 0, 0, 0.5], ["I", "4g", 0, 0.2547, 0], ["I", "4h", 0, 0.235, 0.5], ["I", "8l", 0.2394, -0.0032, 0.7324]], "relaxed_in": "r²SCAN+rVV10", "starting_structure": "a calculated one from the Alexandria database"}, "ground_state": {"method": "r²SCAN+rVV10", "program": "our DFT code", "energy_above_hull_meV_per_atom": 47, "magnetic_order": "none"}, "notes_on_the_results": {"notes": ["The basins leave out 3% of the cell, where the density is under 0.001 electrons per bohr³."]}, "run_times": {"this_property": ["Our DFT code, r²SCAN+rVV10 single point with Bader charges (12 atoms, 72 k-points): 94 s on 4 vCPUs (Intel Xeon)."]}}